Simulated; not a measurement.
{"material": "amorphous SiO₂/largely crystalline HfO₂ with an oxide layer of Te", "family": "dipole layers between amorphous silica and largely crystalline hafnia", "design": {"dopant": "Te", "codopant": null, "share": 50}, "added_cations_1e14_per_cm2": {"Te": 7.26}, "method": "Learned potentials made this structure. NEP89 quenched the two films, and PET-MAD relaxed them, and then, with every mass set to 25 u, melted the middle of the stack at 5000 K, held it at 3200 K for 4.5 ps, cooled it to 1400 K in 9 ps and then to 100 K, and relaxed it. r²SCAN at 500 eV (PAW, Γ point, dipole correction) then relaxed it for up to 12 steps, towards 0.12 eV/Å. Atoms tagged 0 stayed where the potentials put them, and those tagged 2 moved as one body. The undoped stacks' and crystalline oxides' values were calculated beforehand in the DFT code, with the same PAW files. A threshold shift is the vacuum step of a blank, which is the same stack with a layer of HfO₂, less this stack's.", "check_against_measurements": "This method missed its check: for six elements, differences between mean shifts were 0.32 V off, where 0.25 was allowed and predicting no change gives 0.44. That supports a large change's direction, and not its size. The other quantities are unchecked. No measured shift was compared for Te.", "limits": "There is no silicon channel, gate metal or fixed charge, and the layer was put at the interface by hand. The potentials have no explicit long-range electrostatics. PET-MAD's energies favour large dipoles more than r²SCAN's do, so it probably exaggerates differences between layers. The slab's free faces can set its gap. The melt's height is fixed by an assumed volume for each oxide, which the added thickness mostly repeats.", "note": "This is one small glass. Its step scatters from glass to glass by 0.6 to 1.2 V, depending on the layer, so only the mean of many is a prediction. A state's shares are as the DFT code divides it among the atoms, and another division would give other shares.", "zero_of_the_shifts": "The blank only adds HfO₂ to HfO₂, which should shift nothing, yet its vacuum step lies 0.26 ± 0.05 V from that of the stack with no layer, for an unknown cause. So the zero of these shifts is unsure by about that much, and those from the blank were mostly more negative than the measured ones.", "threshold_shift_of_all_cells_V": {"mean": -0.907, "standard_error": 0.072, "cells": 128, "mean_from_the_stack_with_no_layer": -0.642}, "r2SCAN": {"vacuum_step_hafnia_less_silica_eV": 0.491, "slab_gap_eV": 2.793, "highest_filled_state_shares": {"O": 0.96, "Si": 0.0, "Hf": 0.04, "Te": 0.0}, "lowest_empty_state_shares": {"O": 0.49, "Si": 0.02, "Hf": 0.01, "Te": 0.48}, "threshold_shift_V": -2.016, "largest_force_left_eV_per_angstrom": 0.279, "dopants": {"Te": {"effective_coordination_number": 3.45, "oxygen_bond_angstrom": 1.939, "share_of_its_oxygens_on_Si": 0.38, "share_of_its_oxygens_on_Hf": 0.5}}, "Si_O_Si_bridges": 43, "oxygens_on_one_Si": 11, "O_O_bonds": 0}, "structure_from_the_learned_potentials": {"cell_angstrom": [10.5, 10.5, 30.0], "elements": "O Si Si O O O Si O O O O Si O Si Si O Si Si O O O Si Si O O O O O O O O O Si O O O Si Si O O O Si O O O O Si O Si O Si O O O O Si O O Si Si O O Si Si O O Si O Si O O O Hf O O Hf O O Hf O O O Hf Hf Hf O O Hf O O Hf O O Hf O O O Hf O O O O O O Hf Hf O O O O O O O O O O O Hf Hf O O O O O O Hf Hf O O Hf O O Hf Hf Hf O O O O Hf O Hf Hf Hf Te O O O O Te O Te O O O O Te Te O Te O O Te O O O O Te", "tags": "110111100111101011111011101101111001010000000011000001100111110010010000122122112221122122111222111111122111211212221221112122122211222221111221111111111111111111111111", "positions_angstrom": [[1.205, 2.379, 9.671], [1.825, 8.117, 9.458], [0.545, 3.571, 8.846], [0.333, 2.139, 12.292], [0.17, 4.69, 9.961], [8.668, 4.221, 11.507], [6.3, 2.015, 13.401], [4.433, 6.752, 5.259], [5.133, 9.379, 5.755], [10.245, 9.274, 16.032], [4.863, 5.531, 9.502], [9.49, 5.406, 10.774], [3.038, 4.393, 13.511], [8.955, 9.348, 6.895], [4.277, 8.9, 11.063], [5.259, 4.156, 5.315], [0.52, 7.405, 12.262], [0.334, 8.067, 15.154], [0.008, 8.298, 13.524], [4.755, 1.849, 13.007], [7.189, 2.153, 12.04], [8.358, 6.497, 8.149], [4.064, 1.263, 11.602], [8.681, 2.088, 9.876], [6.71, 0.689, 14.234], [4.256, 7.725, 7.696], [8.749, 6.406, 9.722], [9.875, 6.286, 12.058], [6.817, 6.023, 8.073], [5.114, 1.101, 10.303], [6.737, 6.066, 14.46], [4.419, 7.478, 11.856], [5.912, 10.475, 9.469], [9.848, 2.943, 7.872], [9.446, 10.3, 8.109], [4.295, 10.103, 12.114], [4.066, 5.213, 5.693], [0.971, 1.41, 10.973], [5.896, 3.523, 7.725], [5.955, 1.586, 5.8], [10.474, 4.151, 5.582], [6.244, 3.152, 6.179], [1.408, 8.662, 7.932], [2.59, 8.597, 5.692], [10.284, 9.016, 5.97], [8.441, 7.936, 7.469], [7.793, 3.018, 10.846], [10.362, 0.287, 10.462], [6.064, 0.06, 6.413], [7.864, 3.404, 5.993], [1.165, 8.214, 6.399], [2.559, 4.74, 5.245], [1.379, 4.453, 7.748], [7.524, 10.408, 9.729], [2.431, 0.936, 11.412], [1.242, 4.994, 6.197], [0.971, 6.608, 6.228], [2.482, 6.62, 9.26], [10.343, 1.757, 13.796], [9.021, 0.511, 9.526], [5.51, 8.994, 10.011], [6.782, 3.94, 9.999], [9.262, 3.897, 6.657], [3.867, 6.323, 8.486], [2.97, 9.029, 10.1], [5.434, 0.229, 7.913], [4.122, 8.143, 6.098], [0.768, 7.96, 10.732], [6.134, 4.733, 8.786], [9.126, 5.378, 7.299], [7.634, 10.082, 6.256], [3.843, 5.244, 7.292], [0.291, 5.807, 17.575], [5.546, 7.718, 22.938], [5.545, 10.441, 22.745], [0.052, 9.562, 18.153], [9.046, 7.717, 22.937], [7.298, 5.232, 24.699], [10.007, 2.507, 16.534], [5.901, 8.457, 13.911], [9.048, 10.441, 22.745], [0.295, 2.791, 24.749], [9.046, 3.939, 24.326], [9.149, 5.547, 20.664], [9.116, 2.197, 20.308], [3.795, 5.232, 24.7], [9.044, 2.467, 22.937], [4.346, 9.26, 18.469], [3.795, 8.04, 24.752], [7.295, 2.79, 24.755], [2.134, 7.522, 19.855], [9.395, 0.406, 13.609], [5.407, 5.071, 12.342], [9.047, 9.188, 24.328], [0.296, 8.04, 24.751], [0.297, 10.482, 24.702], [6.098, 5.525, 18.742], [2.013, 4.141, 20.59], [3.669, 6.408, 21.027], [9.164, 5.579, 18.627], [8.23, 4.259, 16.292], [7.235, 1.444, 20.987], [0.299, 1.268, 21.148], [0.295, 5.232, 24.7], [2.046, 3.938, 24.326], [7.444, 4.15, 18.258], [3.343, 9.194, 20.309], [0.737, 4.056, 16.775], [7.296, 10.481, 24.702], [4.791, 9.113, 16.391], [9.356, 2.9, 14.442], [9.048, 5.192, 22.742], [9.108, 2.8, 18.39], [2.047, 10.44, 22.745], [5.546, 5.192, 22.743], [5.546, 2.467, 22.939], [4.274, 0.932, 18.684], [5.546, 3.938, 24.326], [7.295, 6.603, 23.226], [3.804, 1.249, 21.203], [0.352, 6.608, 21.066], [0.865, 9.294, 19.999], [2.046, 2.466, 22.937], [0.557, 1.138, 17.691], [3.796, 2.791, 24.752], [3.796, 1.352, 23.228], [5.438, 5.544, 20.564], [7.296, 8.04, 24.753], [2.045, 5.192, 22.743], [2.046, 9.188, 24.327], [0.021, 3.866, 20.723], [2.112, 2.276, 19.492], [0.295, 6.602, 23.225], [5.547, 9.188, 24.328], [0.294, 1.352, 23.226], [2.045, 7.718, 22.935], [3.796, 10.482, 24.703], [1.775, 5.367, 19.123], [7.312, 6.466, 21.102], [2.079, 0.291, 20.706], [0.928, 7.661, 18.095], [7.295, 1.352, 23.228], [3.795, 6.603, 23.225], [5.402, 2.018, 20.13], [8.23, 10.244, 14.989], [1.972, 7.915, 15.223], [4.392, 3.789, 20.484], [3.585, 7.483, 18.473], [6.282, 9.51, 19.091], [8.07, 4.562, 14.43], [7.839, 3.942, 20.335], [2.386, 5.916, 14.589], [6.582, 3.353, 14.295], [8.863, 8.414, 18.65], [3.787, 2.992, 11.073], [6.201, 2.688, 18.465], [3.623, 4.722, 11.687], [2.552, 1.521, 17.728], [1.856, 6.63, 12.83], [7.931, 9.354, 19.995], [4.104, 6.781, 14.552], [8.545, 0.967, 16.326], [6.177, 6.873, 12.77], [0.82, 1.632, 15.048], [9.018, 0.295, 19.309], [10.33, 6.609, 15.681], [2.395, 10.099, 17.859], [4.142, 8.798, 14.693]]}, "structure_after_r2SCAN": {"cell_angstrom": [10.5, 10.5, 30.0], "elements": "O Si Si O O O Si O O O O Si O Si Si O Si Si O O O Si Si O O O O O O O O O Si O O O Si Si O O O Si O O O O Si O Si O Si O O O O Si O O Si Si O O Si Si O O Si O Si O O O Hf O O Hf O O Hf O O O Hf Hf Hf O O Hf O O Hf O O Hf O O O Hf O O O O O O Hf Hf O O O O O O O O O O O Hf Hf O O O O O O Hf Hf O O Hf O O Hf Hf Hf O O O O Hf O Hf Hf Hf Te O O O O Te O Te O O O O Te Te O Te O O Te O O O O Te", "tags": "110111100111101011111011101101111001010000000011000001100111110010010000122122112221122122111222111111122111211212221221112122122211222221111221111111111111111111111111", "positions_angstrom": [[1.224, 2.37, 9.628], [1.829, 8.127, 9.432], [0.545, 3.571, 8.846], [0.241, 2.227, 12.199], [0.186, 4.687, 9.956], [8.67, 4.241, 11.476], [6.284, 2.124, 13.427], [4.433, 6.752, 5.259], [5.133, 9.379, 5.755], [10.17, 9.46, 15.761], [4.868, 5.535, 9.486], [9.516, 5.416, 10.765], [3.25, 4.693, 13.619], [8.955, 9.348, 6.895], [4.239, 8.969, 11.025], [5.259, 4.156, 5.315], [0.546, 7.457, 12.185], [0.388, 8.298, 14.927], [0.013, 8.482, 13.311], [4.75, 1.843, 13.05], [7.167, 2.187, 12.046], [8.358, 6.497, 8.149], [4.051, 1.351, 11.614], [8.695, 2.096, 9.887], [6.736, 0.919, 14.391], [4.256, 7.725, 7.696], [8.768, 6.416, 9.714], [9.942, 6.285, 12.038], [6.817, 6.023, 8.073], [5.098, 1.169, 10.296], [6.764, 6.301, 14.282], [4.415, 7.548, 11.803], [5.904, 10.534, 9.476], [9.848, 2.943, 7.872], [9.446, 10.3, 8.109], [4.244, 10.169, 12.072], [4.066, 5.213, 5.693], [0.955, 1.45, 10.956], [5.896, 3.523, 7.725], [5.955, 1.586, 5.8], [10.474, 4.151, 5.582], [6.244, 3.152, 6.179], [1.408, 8.662, 7.932], [2.59, 8.597, 5.692], [10.284, 9.016, 5.97], [8.441, 7.936, 7.469], [7.796, 3.028, 10.847], [10.376, 0.295, 10.444], [6.064, 0.06, 6.413], [7.864, 3.404, 5.993], [1.165, 8.214, 6.399], [2.559, 4.74, 5.245], [1.379, 4.453, 7.748], [7.517, 10.446, 9.72], [2.413, 1.034, 11.44], [1.242, 4.994, 6.197], [0.971, 6.608, 6.228], [2.494, 6.633, 9.26], [10.243, 1.862, 13.708], [9.028, 0.52, 9.527], [5.498, 9.057, 10.009], [6.79, 3.926, 9.977], [9.262, 3.897, 6.657], [3.867, 6.323, 8.486], [2.942, 9.082, 10.063], [5.434, 0.229, 7.913], [4.122, 8.143, 6.098], [0.737, 7.968, 10.641], [6.134, 4.733, 8.786], [9.126, 5.378, 7.299], [7.634, 10.082, 6.256], [3.843, 5.244, 7.292], [0.281, 6.124, 17.372], [5.441, 8.304, 22.581], [5.44, 11.027, 22.388], [-0.299, 9.948, 17.902], [8.94, 8.303, 22.58], [7.192, 5.818, 24.342], [9.917, 2.78, 16.407], [6.042, 8.722, 13.624], [8.943, 11.027, 22.388], [0.19, 3.377, 24.392], [8.941, 4.525, 23.969], [9.03, 6.141, 20.318], [9.004, 2.737, 20.069], [3.69, 5.818, 24.343], [8.939, 3.053, 22.58], [4.255, 9.791, 18.122], [3.69, 8.626, 24.394], [7.19, 3.376, 24.398], [2.034, 8.056, 19.504], [9.31, 0.505, 13.545], [5.498, 5.233, 12.204], [8.942, 9.774, 23.971], [0.191, 8.626, 24.394], [0.192, 11.068, 24.345], [5.992, 6.045, 18.39], [1.898, 4.534, 20.262], [3.617, 7.04, 20.665], [9.075, 6.02, 18.277], [8.183, 4.572, 16.05], [7.114, 1.987, 20.67], [0.236, 1.862, 20.806], [0.19, 5.818, 24.343], [1.941, 4.524, 23.969], [7.313, 4.654, 17.981], [3.225, 9.759, 19.907], [0.626, 4.305, 16.591], [7.19, 11.067, 24.345], [5.235, 9.326, 16.244], [9.189, 2.968, 14.334], [8.942, 5.778, 22.385], [8.964, 3.191, 18.136], [1.942, 11.026, 22.388], [5.441, 5.778, 22.386], [5.441, 3.053, 22.582], [4.098, 1.477, 18.37], [5.441, 4.524, 23.969], [7.19, 7.189, 22.869], [3.66, 1.832, 20.856], [0.228, 7.191, 20.689], [0.808, 9.857, 19.551], [1.941, 3.052, 22.58], [0.587, 1.444, 17.532], [3.691, 3.377, 24.395], [3.69, 1.938, 22.871], [5.328, 6.093, 20.227], [7.191, 8.626, 24.396], [1.94, 5.778, 22.386], [1.941, 9.774, 23.97], [-0.102, 4.426, 20.378], [2.027, 2.821, 19.103], [0.19, 7.188, 22.868], [5.442, 9.774, 23.971], [0.189, 1.938, 22.87], [1.94, 8.304, 22.578], [3.691, 11.068, 24.346], [1.756, 5.836, 18.827], [7.198, 7.047, 20.737], [1.961, 0.864, 20.333], [0.671, 8.078, 17.819], [7.19, 1.938, 22.871], [3.69, 7.189, 22.868], [5.273, 2.541, 19.806], [8.237, 10.317, 14.976], [2.027, 8.26, 14.98], [4.296, 4.334, 20.149], [3.407, 8.035, 18.058], [6.112, 10.294, 18.902], [8.001, 4.715, 14.214], [7.713, 4.492, 20.021], [2.54, 6.306, 14.608], [6.484, 3.554, 14.183], [8.566, 8.896, 18.576], [3.813, 3.08, 11.176], [6.057, 3.196, 18.137], [3.671, 4.831, 11.758], [2.516, 1.979, 17.288], [1.894, 6.747, 12.795], [7.678, 9.976, 19.882], [4.242, 7.163, 14.491], [8.686, 0.923, 16.395], [6.226, 7.055, 12.592], [0.756, 1.82, 14.918], [8.896, 0.774, 19.185], [10.481, 6.798, 15.397], [2.654, 10.582, 17.039], [4.428, 9.162, 14.615]]}, "run_times": ["melt and quench of 2 cells with the learned potential PET-MAD, 64 runs (168 atoms): 2,813 to 6,024 s each on 4 vCPUs (AMD EPYC, Intel Xeon).", "r²SCAN relaxation, 128 runs (168 atoms): 122 to 810 s each on 16 vCPUs (AMD EPYC, Intel Xeon).", "HSE06 single point, 4 runs (168 atoms): 427 to 714 s each on 16 vCPUs (AMD EPYC, Intel Xeon)."]}